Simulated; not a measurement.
{"formula": "Cu2MgF8", "space_group": "P2_1/c", "property": "band gap", "method": {"name": "HSE06, without phonons or spin–orbit coupling, but for the values that name the coupling", "program": "dft", "known_error": "In our one test on a compound with trivalent Cu, Ag or Au, the mixed-valent AgO, HSE06's gap was a few tenths of an eV narrower than the measured one, though it often overstates other metals' gaps between d levels."}, "notes": ["If this gap lies between the filled and the empty d levels of Cu, HSE06 may overstate it, since in pyrite it sets such levels over 1 eV farther apart than GW does (Zhang and Jiang, 2021, Front. Chem. 9, 747972).", "HSE06's band edges were sought on its k-mesh, at points where the ground state's bands lie at or near their edges, and where its own levels pointed to a narrower gap. So a place that symmetry doesn't fix is usually taken from those bands, and is only rough.", "Coordinates of k are in the reciprocal axes of the conventional cell."], "caution": "The crystal's structure or ground state is in some doubt; see the notes after the results.", "values": {"band_gap_eV": 3.4, "gap_type": "indirect", "valence_top_at": "near k = (0.49, 0.44, 0)", "conduction_bottom_at": "zone-boundary point k = (0.5, 0, 0)", "least_direct_gap_eV": 3.47, "least_direct_gap_at": "near k = (0.49, 0.44, 0)", "band_gap_with_spin_orbit_eV": 3.4}, "structure": {"cell": {"a": 5.276, "b": 4.951, "c": 10.578, "beta": 108.86}, "sites": [["Cu", "4e", 0.3718, 0.2399, 0.3153], ["Mg", "2a", 0, 0, 0], ["F", "4e", 0.0861, 0.1994, 0.1735], ["F", "4e", 0.1711, 0.2234, 0.4199], ["F", "4e", 0.3404, 0.7127, 0.5447], ["F", "4e", 0.4288, 0.7468, 0.288]], "relaxed_in": "r²SCAN", "starting_structure": "a guess, made by putting other elements into another crystal's structure, and relaxing or resizing it with learned potentials"}, "ground_state": {"method": "r²SCAN", "program": "dft", "energy_above_hull_meV_per_atom": 103, "band_gap_eV": 1.16, "magnetic_order": "none"}, "notes_on_the_results": {"notes": ["Spin–orbit coupling doesn't change the gap in r²SCAN on this structure, and so is taken not to change HSE06's.", "In hindsight, the test on AgO probably shows no error of HSE06's.", "The remaining notes are on the crystal's structure and ground state.", "Learned potentials relaxed some other structures of this formula and put them higher, and DFT didn't calculate them, so one may still be lower."]}, "run_times": {"this_property": ["HSE06 single point with band energies (22 atoms, 64 k-points, bands at 3 k-points): 26 s on 16 vCPUs (AMD EPYC).", "r²SCAN+SOC single point with band energies (22 atoms, 40 k-points, with a search for the band edges over many further k-points): 15 s on 16 vCPUs (AMD EPYC).", "Together these used 11 vCPU-minutes.", "Of these, the runs added for a study of the band edges with spin–orbit coupling (methods run: r²SCAN+SOC) used 4.0 vCPU-minutes.", "A calculation may also rest on runs that weren't added for it."]}}